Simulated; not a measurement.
{"formula": "Hf2TiNi4As4", "space_group": "Pm", "property": "orbital make-up of the electronic states", "method": {"name": "r²SCAN, with Löwdin's projections of the states", "program": "our DFT code", "known_error": "In our tests on 61 crystals, our DFT code and VASP agreed within 0.05 eV on a centre and 1 point on a share nine times in ten, but another choice of orbitals often changes a share by 10 to 60% of itself, and typically moves a centre by 0.1 eV, or by 0.3 for an early metal's d and 0.7 for a metal's p."}, "notes": ["Our DFT code projects the states on free atoms' orbitals, made orthogonal by Löwdin's method, and our own script averages over energy, so counts and shares are approximate.", "A shell's centre is the mean energy of the middle 80% of its filled states, over all its element's atoms, and its marks are the means around their 10% and 90% points. Its count includes its share of the bonds, so a formally empty shell has one too.", "Energies are from the Fermi level, and states are counted down to −12 eV, or −17 for Hf 5d, Ti 3d, As 4s and As 4p. A shell may have gaps between its marks, so its centre is a mean and needn't be a level. Weight in a distant band can pull a mark far out, and the centre too.", "Densities of states are of both spins, and are converged to about 5%, except beside narrow peaks and in dips. Those at the Fermi level are averaged over about 0.1 eV, so beside a steep edge they take in its tail.", "The rest of the states lies in shells that aren't named, such as most elements' outer s, or in no orbital, as between the atoms. Most metals' empty p shells aren't projected on, so their neighbours' counts and shares take in part of that weight.", "These states are calculated without spin–orbit coupling, which would split Hf 5d."], "values": {"filled_shells": {"Hf 5d": {"electrons_per_atom": 3.2, "centre_eV": -3.37, "lower_mark_eV": null, "upper_mark_eV": -0.8}, "Ti 3d": {"electrons_per_atom": 3.0, "centre_eV": -2.39, "lower_mark_eV": -6.4, "upper_mark_eV": -0.6}, "Ni 3d": {"electrons_per_atom": 8.9, "centre_eV": -2.37, "lower_mark_eV": -4.2, "upper_mark_eV": -1.1}, "As 4s": {"electrons_per_atom": 1.6, "centre_eV": -12.36, "lower_mark_eV": -13.3, "upper_mark_eV": -8.3}, "As 4p": {"electrons_per_atom": 3.8, "centre_eV": -4.57, "lower_mark_eV": -6.7, "upper_mark_eV": -1.6}}, "states_at_the_fermi_level_per_eV_per_atom": 0.15, "mean_states_per_eV_per_atom_in_ranges_from_the_fermi_level": {"−1.5 to 0 eV": 0.63, "−0.3 to 0 eV": 0.16, "0 to 0.3 eV": 0.54, "0 to 1.5 eV": 0.57}, "shares_at_the_fermi_level_percent": {"Ni 3d": 36, "Hf 5d": 22, "Ti 3d": 21, "As 4p": 15, "As 4s": 1, "the rest": 4}, "states_at_the_fermi_level_per_eV_per_atom_of_its_element": {"Hf 5d": 0.19, "Ti 3d": 0.36, "Ni 3d": 0.15, "As 4s": 0.005, "As 4p": 0.062}}, "structure": {"cell": {"a": 6.276, "b": 3.747, "c": 7.155, "beta": 90.2}, "sites": [["Hf", "1a", 0, 0, 0], ["Hf", "1b", 0.0625, 0.5, 0.3786], ["Ti", "1a", 0.5089, 0, 0.8712], ["Ni", "1a", 0.3869, 0, 0.2502], ["Ni", "1a", 0.9101, 0, 0.6284], ["Ni", "1b", 0.1633, 0.5, 0.7482], ["Ni", "1b", 0.6838, 0.5, 0.1272], ["As", "1a", 0.3038, 0, 0.5725], ["As", "1a", 0.7572, 0, 0.3211], ["As", "1b", 0.3055, 0.5, 0.0603], ["As", "1b", 0.774, 0.5, 0.7904]], "relaxed_in": "r²SCAN", "starting_structure": "a calculated one from the Open Quantum Materials Database"}, "ground_state": {"method": "r²SCAN", "program": "our DFT code", "energy_above_hull_meV_per_atom": 0, "magnetic_order": "none"}, "notes_on_the_results": {"notes": ["Part of Hf 5d lies far down, among the s bands, which pull its lower mark down to −8.9 eV, so that isn't given as a value.", "Within 1.5 eV of the Fermi level the density of states, per eV and atom and averaged over about 0.1 eV, is highest (1.05) at −0.70 eV. Within 1.5 eV of the Fermi level it is lowest (0.13) at −0.05 eV."]}, "run_times": {"this_property": ["Our DFT code, r²SCAN single point with density of states (11 atoms, 300 k-points, 1,782-point k-mesh for the density of states): 1.9 min on 16 vCPUs (AMD EPYC)."]}}